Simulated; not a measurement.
{"formula": "CsCeSn2Br8", "space_group": "P-1", "property": "effective masses", "method": {"name": "r²SCAN+U without spin–orbit coupling or phonons, as the bare bands' conductivity masses, averaged over each edge's carriers at 300 K", "program": "The DFT code and BoltzTraP2 26.3.1"}, "notes": ["A carrier's mass is the harmonic mean over directions.", "The distance to the next band is the least at one k-point, among the states within 0.1 eV of the edge.", "A density-of-states mass is that of one band with both spins which would hold as many carriers.", "Spin–orbit coupling on its heavy atoms can change the masses markedly.", "The moments are held in their order, which a real crystal may have lost at 300 K. Another order, even of nearly the same energy, can halve or double a heavy mass.", "Values are capped at 50 mₑ. A heavier mass is only rough, and the interpolation's noise can make it far too light.", "These masses can depend strongly on the U, and with the same U two codes differed by a quarter in one of our tests. Real carriers in such a crystal may hop as small polarons, which are left out.", "Coordinates of k are in the reciprocal axes of the conventional cell.", "The remaining notes are on the crystal's structure and ground state.", "In our tests on UO₂, CeO₂ and CeF₃, the gap in r²SCAN+U was about 1 to 3 eV too narrow (against the measured gaps in Chen and Kaltsoyannis, J. Phys. Chem. C 126, 11426, 2022; Lukens et al., Chemical Science, 2023; and Itoh et al., Journal of Luminescence, 2009).", "r²SCAN+U can choose the wrong magnetic order, or give one to a crystal that really has none."], "caution": "Some of these results are doubtful; see the notes after them.", "values": {"electron_mass_mₑ": 25, "electron_masses_by_direction_mₑ": {"along [1−10]": 10, "at 5° from [110]": "over 50", "normal to the ab plane": "over 50"}, "electron_density_of_states_mass_mₑ": 12, "effective_density_of_conduction_states_at_300_K_per_cm3": 1e+21, "conduction_bottom_at": "zone-boundary point k = (0.5, 0.5, 0.5)", "distance_to_the_next_conduction_band_of_its_spin_eV": 0.0, "distance_to_the_conduction_bottom_of_the_other_spin_eV": 0.76, "hole_mass_mₑ": "over 50", "hole_masses_by_direction_mₑ": {"at 20° from [1−10]": "over 50", "at 19° from [110]": "over 50", "at 3° from c": "over 50"}, "hole_density_of_states_mass_mₑ": 18, "effective_density_of_valence_states_at_300_K_per_cm3": 2e+21, "valence_top_at": "Γ", "distance_to_the_next_valence_band_of_its_spin_eV": 0.46, "distance_to_the_valence_top_of_the_other_spin_eV": 0.44}, "structure": {"cell": {"a": 6.687, "b": 7.237, "c": 10.098, "alpha": 82.13, "beta": 86.21, "gamma": 88.5}, "sites": [["Cs", "1a", 0, 0, 0], ["Ce", "1b", 0, 0, 0.5], ["Sn", "2i", 0.4961, 0.4967, 0.2534], ["Br", "2i", 0.2511, 0.3409, 0.4704], ["Br", "2i", 0.2483, 0.8473, 0.2954], ["Br", "2i", 0.2653, 0.8527, 0.7108], ["Br", "2i", 0.2458, 0.4124, 0.0792]], "relaxed_in": "r²SCAN+U (U = 1 eV on Ce)", "starting_structure": "a calculated one from the Alexandria database"}, "ground_state": {"method": "r²SCAN+U", "program": "dft", "energy_above_hull_meV_per_atom": 64, "magnetic_order": "ferromagnetic", "kind_of_order_is_decided_in_this_method": false}, "notes_on_the_results": {"notes": ["Electrons, whose edge lies at the zone-boundary point k = (0.5, 0.5, 0.5): 10.2 mₑ along [1−10], 54 at 5° from [110] and 470 normal to the ab plane, with a harmonic mean of 25.2. Their density-of-states mass, that of one band with both spins which would hold as many carriers as all their valleys do, is 11.9 mₑ. At the edge's own wavevector, the next band of its spin lies 0.04 eV higher. Among the states within 0.1 eV of the edge, that vertical distance falls to zero. The other spin's edge lies about 0.76 eV higher.", "The valence band comes within 0.02 eV of its top at the zone-boundary point k = (0.5, 0.5, 0.5) too.", "Holes, whose edge lies at Γ: 15000 mₑ at 20° from [1−10], 26000 at 19° from [110] and 86000 at 3° from c, with a harmonic mean of 26000. Their band comes within 0.02 eV of that edge at the zone-boundary point k = (0.5, 0.5, 0.5), where the gap counts as direct. Their density-of-states mass, that of one band with both spins which would hold as many carriers as all their valleys do, is 18.4 mₑ. At the edge's own wavevector, the next band of its spin lies 0.53 eV lower. Among the states within 0.1 eV of the edge, that vertical distance falls to about 0.46 eV. The other spin's edge lies about 0.44 eV lower.", "HSE06 puts the conduction bottom at zone-boundary point k = (0, 0.5, 0), so the electrons' masses may differ from these.", "HSE06 puts the valence top at zone-boundary point k = (0, 0.5, 0.5), so the holes' masses may differ from these.", "The gap of these bands, 2.08 eV, is well under HSE06's, 3.70, so their edges may be other states than the real ones, or have other shapes.", "The conduction band may be cerium's 4f, which r²SCAN misplaces.", "The interpolation failed our checks on a uniform k-mesh of 120 points, so these masses are from one of 320, with any finer points near the band edges.", "The remaining notes are on the crystal's structure and ground state.", "The magnetic order is undecided, since the lowest states are too close to rank with confidence.", "The magnetic order is in doubt, since the runs that ranked the orders may have filled the orbitals differently."], "on_the_method": {"known_error": "We have no test on magnets or on bands as narrow as its electrons' and holes', whose masses depend strongly on the functional and the U, and whose real carriers often hop as small polarons."}}, "run_times": {"this_property": ["r²SCAN+U single point with band energies, 11 runs (12 atoms, 80 k-points, spin-polarised): from 58 s (bands at 1 k-point) to 3.3 min (bands at 402 k-points) on 16 vCPUs (Intel Xeon), summing to 25 min.", "BoltzTraP2, band interpolation and Boltzmann transport, 2 runs (12 atoms, 6 bands): 3 s (128 irreducible k-points) and 5 s (926 irreducible k-points) on 4 vCPUs (AMD EPYC).", "Together these used 6.6 vCPU-hours."]}}